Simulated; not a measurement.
{"formula": "SrCoTeO6", "space_group": "C2", "property": "orbital make-up of the electronic states", "method": {"name": "r²SCAN+U (U = 2.3 eV on Co), with Löwdin's projections of the states", "program": "our DFT code", "known_error": "In our tests on eleven compounds of Cr to Ni, VASP's U, which acts on other orbitals than our DFT code's, gave the d states 1 to 9 points more of the valence edge, in one made the lowest empty state another band's, and moved the d states' centre up by up to 0.4 eV and the anion's p down by up to 0.6 in the five where those were compared, while another choice of orbitals often changes a share by 10 to 60% of itself."}, "notes": ["Our DFT code projects the states on free atoms' orbitals, made orthogonal by Löwdin's method, and our own script averages over energy, so counts and shares are approximate.", "A shell's centre is the mean energy of the middle 80% of its filled states, over all its element's atoms, and its marks are the means around their 10% and 90% points. Its count includes its share of the bonds, so a formally empty shell has one too.", "What a shell has below the lowest energy that is counted, as in the 2s bands of N, O and F, is left out, so its count can be short.", "Energies are from the valence-band top, and states are counted down to −12 eV, or −17 for Te 5s. A shell may have gaps between its marks, so its centre is a mean and needn't be a level. Weight in a distant band can pull a mark far out, and the centre too.", "The U lowers the filled states of the shell that it acts on and raises the empty ones, so these figures depend on its size.", "The shares of the highest filled and the lowest empty state are means over any states that are degenerate with them. Those within 0.3 eV can differ, since a flatter band nearby can outweigh that state.", "The rest of the states lies in shells that aren't named, such as most elements' outer s, or in no orbital, as between the atoms. Most metals' empty p shells aren't projected on, so their neighbours' counts and shares take in part of that weight.", "The empty d shell of Sr is projected on for the shares, and not for the counts.", "The d shell of Sr is wide enough to take in part of the neighbours' states, so its weight in the filled states can be too high.", "These states are calculated without spin–orbit coupling, which would split Te 5p.", "The remaining notes are on the crystal's structure and ground state.", "The crystal's structure is within 0.1 Å of space group P312.", "In our tests on oxides, the gap in r²SCAN with a U missed measured ones by 0.5 eV on average, and was about as often too wide as too narrow.", "r²SCAN+U can choose the wrong magnetic order, or give one to a crystal that really has none.", "With a U, an order of the d orbitals can distort a crystal far more than it really does."], "caution": "The crystal's structure or ground state is in some doubt; see the notes after the results.", "values": {"filled_shells": {"Co 3d": {"electrons_per_atom": 6.9, "centre_eV": -3.19, "lower_mark_eV": -5.6, "upper_mark_eV": -0.5}, "Te 5s": {"electrons_per_atom": 0.7, "centre_eV": -9.02, "lower_mark_eV": -9.3, "upper_mark_eV": -7.1}, "Te 5p": {"electrons_per_atom": 1.2, "centre_eV": -5.08, "lower_mark_eV": -5.8, "upper_mark_eV": -2.5}, "O 2p": {"electrons_per_atom": 5.0, "centre_eV": -2.35, "lower_mark_eV": -5.3, "upper_mark_eV": -0.5}}, "shares_within_0.3_eV_of_the_valence_band_top_percent": {"O 2p": 72, "Co 3d": 26, "Sr 4d": 1, "the rest": 1}, "shares_within_0.3_eV_of_the_conduction_band_bottom_percent": {"Co 3d": 76, "O 2p": 21, "Te 5p": 1, "Sr 4d": 1, "the rest": 1}, "shares_of_the_highest_filled_state_percent": {"O 2p": 73, "Co 3d": 26, "the rest": 1}, "shares_of_the_lowest_empty_state_percent": {"Co 3d": 79, "O 2p": 17, "Sr 4d": 1, "Te 5p": 1, "Te 5s": 1, "the rest": 1}}, "structure": {"cell": {"a": 5.056, "b": 8.673, "c": 5.443, "beta": 90.57}, "sites": [["Sr", "2a", 0, 0, 0], ["Co", "2b", 0, 0.6701, 0.5], ["Te", "2b", 0, 0.3322, 0.5], ["O", "4c", 0.1192, 0.5028, 0.6969], ["O", "4c", 0.1841, 0.8059, 0.697], ["O", "4c", 0.1941, 0.1877, 0.6987]], "relaxed_in": "r²SCAN+U (U = 2.3 eV on Co)", "starting_structure": "a calculated one from the Alexandria database"}, "ground_state": {"method": "r²SCAN+U", "program": "our DFT code", "energy_above_hull_meV_per_atom": 2, "magnetic_order": "antiferromagnetic", "kind_of_order_is_decided_in_this_method": false}, "notes_on_the_results": {"notes": ["The remaining notes are on the crystal's structure and ground state.", "The crystal's relaxation began in space group P312 with 9 atoms in the primitive cell, and didn't keep that symmetry.", "The magnetic order is undecided, since the lowest states are too close to rank with confidence.", "The gap depends on the order: in r²SCAN+U and on the same k-points, another state, with a net moment of 1.0 μB per formula unit, has a gap that is 0.08 eV narrower.", "The electrons with a U may settle in several states, and this is the lowest that a search found in this cell."]}, "run_times": {"this_property": ["Our DFT code, r²SCAN+U single point with density of states, 2 runs (18 atoms, 96 k-points, 768-point k-mesh for the density of states, spin-polarised): 85 s to 1.7 min each on 16 vCPUs (AMD EPYC).", "Of these, the runs added for the analysis of the shells (methods run: r²SCAN+U) used 27 vCPU-minutes.", "Of these, the runs added for the analysis of the band edges (methods run: r²SCAN+U) used 23 vCPU-minutes.", "A calculation may also rest on runs that weren't added for it."]}}